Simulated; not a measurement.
{"formula": "CsErMnCl6", "space_group": "P312", "property": "magnetic ground state among collinear orders", "method": {"name": "r²SCAN+U+rVV10 (U = 1.7 eV on Mn)", "program": "our DFT code", "known_error": "On oxides and halides with a U in our tests, it told rightly whether a magnet has a net moment or is an antiferromagnet in 158 of 184, missed measured ordered moments by 0.3 μB on average, and gave an order to 10 of 11 that really have none. Its competing phases and elements may have used any of our builds. Put on one zero, their energies agreed within 0.13 meV per atom in nine of ten, but about one magnetic run in fifty ended in another state."}, "notes": ["The moments are spins alone, and a site's is that within a sphere whose radius is about 0.4 of its atom's shortest bond.", "Er is calculated as trivalent, with its 4f electrons held in the core, so their moment and levels are left out. Its PAW file is pslibrary's, regenerated with an added f projector that was set by agreement with VASP.", "In our tests on five chlorides and bromides, the gap in r²SCAN with a U was up to 1.5 eV too narrow."], "caution": "Some of these results are doubtful; see the notes after them.", "values": {"magnetic_order_without_4f_moments": "ferromagnetic", "kind_of_order_is_decided_in_this_method": false, "net_moment_without_4f_moments_μB_per_formula_unit": 5.0, "magnetisation_without_4f_moments_T": 0.2, "site_moments_without_4f_moments_μB": {"Mn": 4.5}, "list_of_orders": [{"order": "spins opposed in 2/3 of the Mn–Mn pairs at 6.68 Å and all at 7.68 Å", "energy_meV_per_magnetic_atom": -0.1}, {"order": "spins opposed in 2/3 of the Mn–Mn pairs at 6.68 Å and none at 7.68 Å", "energy_meV_per_magnetic_atom": -0.1}, {"order": "spins opposed in none of the Mn–Mn pairs at 6.68 Å and all at 7.68 Å", "energy_meV_per_magnetic_atom": 0.0}, {"order": "parallel spins", "energy_meV_per_magnetic_atom": 0}]}, "structure": {"cell": {"a": 6.681, "c": 7.68}, "sites": [["Cs", "1a", 0, 0, 0], ["Er", "1d", "1/3", "2/3", 0.5], ["Mn", "1f", "2/3", "1/3", 0.5], ["Cl", "6l", 0.3763, 0.0071, 0.3069]], "relaxed_in": "r²SCAN+U+rVV10 (U = 1.7 eV on Mn)", "starting_structure": "a calculated one from the Alexandria database"}, "ground_state": {"method": "r²SCAN+U+rVV10", "program": "our DFT code", "energy_above_hull_meV_per_atom": 37}, "notes_on_the_results": {"notes": ["By their coarse meshes of k-points, the list's energies can be several meV off.", "The magnetic order is undecided, since the lowest states are too close to rank with confidence. One of them has opposed spins and no net moment, and the values are for another.", "No state is clearly lower than this one, of those found from four collinear starts. The list's distances and energies, per Mn, are from rougher runs with fewer k-points, on the structure relaxed from parallel spins. With the full k-points, and relaxed only where that promised a gain, the best other state lies 0.1 meV per Mn lower. That is so slight that parallel spins are shown by convention. The gap depends on the order: in r²SCAN+U+rVV10 and on the same k-points, another state, with opposed spins and no net moment, has a gap that is 0.08 eV wider."]}}